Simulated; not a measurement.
{"formula": "Cs2RbYCl6", "space_group": "Pmmn", "property": "orbital make-up of the electronic states", "method": {"name": "r²SCAN+rVV10, with Löwdin's projections of the states", "program": "our DFT code", "known_error": "In our tests on 61 crystals, our DFT code and VASP agreed within 0.05 eV on a centre and 1 point on a share nine times in ten, but another choice of orbitals often changes a share by 10 to 60% of itself, and typically moves a centre by 0.1 eV, or by 0.3 for an early metal's d and 0.7 for a metal's p."}, "notes": ["Our DFT code projects the states on free atoms' orbitals, made orthogonal by Löwdin's method, and our own script averages over energy, so counts and shares are approximate.", "A shell's centre is the mean energy of the middle 80% of its filled states, over all its element's atoms, and its marks are the means around their 10% and 90% points. Its count includes its share of the bonds, so a formally empty shell has one too.", "Energies are from the valence-band top, and states are counted down to −17 eV. A shell may have gaps between its marks, so its centre is a mean and needn't be a level. Weight in a distant band can pull a mark far out, and the centre too.", "The shares of the highest filled and the lowest empty state are means over any states that are degenerate with them. Those within 0.3 eV can differ, since a flatter band nearby can outweigh that state.", "The rest of the states lies in shells that aren't named, such as most elements' outer s, or in no orbital, as between the atoms. At the lowest empty state it is so large that the named shells are a poor description. Most metals' empty p shells aren't projected on, so their neighbours' counts and shares take in part of that weight.", "The empty d shell of Cs isn't projected on, so the other atoms' shares take in part of that weight.", "The d shell of Y is wide enough to take in part of the neighbours' states, so its weight in the filled states can be too high.", "These states are calculated without spin–orbit coupling, which would split Cs 5p and Rb 4p.", "The remaining notes are on the crystal's structure and ground state.", "The gap of a halide in r²SCAN+rVV10 is typically 25 to 35% too narrow, by our tests."], "structure": {"origin_choice": 2, "cell": {"a": 7.61, "b": 11.26, "c": 8.645}, "sites": [["Cs", "4e", 0.25, 0.0256, 0.1953], ["Rb", "2a", 0.25, 0.25, 0.7015], ["Y", "2b", 0.25, 0.75, 0.7913], ["Cl", "4e", 0.25, 0.5171, 0.7959], ["Cl", "4f", 0.0031, 0.25, 0.4123], ["Cl", "4f", 0.5121, 0.25, 0.986]], "relaxed_in": "r²SCAN+rVV10", "starting_structure": "a calculated one from the Alexandria database"}, "values": {"filled_shells": {"Cs 5p": {"electrons_per_atom": 6.0, "centre_eV": -6.03, "lower_mark_eV": -6.1, "upper_mark_eV": -6.0}, "Rb 4p": {"electrons_per_atom": 6.0, "centre_eV": -8.2, "lower_mark_eV": -8.2, "upper_mark_eV": -8.1}, "Y 4d": {"electrons_per_atom": 1.6, "centre_eV": null, "lower_mark_eV": null, "upper_mark_eV": -1.2}, "Cl 3p": {"electrons_per_atom": 5.6, "centre_eV": -0.85, "lower_mark_eV": -1.7, "upper_mark_eV": -0.2}}, "shares_within_0.3_eV_of_the_valence_band_top_percent": {"Cl 3p": 99, "the rest": 1}, "shares_within_0.3_eV_of_the_conduction_band_bottom_percent": {"Y 4d": 69, "Cl 3p": 7, "the rest": 24}, "shares_of_the_highest_filled_state_percent": {"Cl 3p": 99}, "shares_of_the_lowest_empty_state_percent": {"Y 4d": 15, "Cl 3p": 2, "the rest": 83}}, "ground_state": {"method": "r²SCAN+rVV10", "program": "our DFT code", "energy_above_hull_meV_per_atom": 32, "magnetic_order": "none"}, "notes_on_the_results": {"notes": ["Part of Y 4d lies far down, among the s bands, which pull its lower mark down to −13.1 eV, and can pull its centre too, which comes out at −3.01 eV, so neither is given as a value.", "The highest energy at which Cs 5p holds most of the states is −5.98 eV, and the next band begins 3.70 eV above that. The highest energy at which Rb 4p holds most of the states is −8.13 eV, and the next band begins 2.00 eV above that."]}, "run_times": {"this_property": ["Our DFT code, r²SCAN+rVV10 single point with density of states (20 atoms, 36 k-points, 280-point k-mesh for the density of states): 51 s on 16 vCPUs (Intel Xeon)."]}}